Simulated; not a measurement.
{"formula": "PbF2", "space_group": "Fm-3m", "property": "band gap under pressure", "method": {"name": "r²SCAN, from cells of slightly less and more volume with the shape and atoms relaxed, at 0 K", "program": "dft", "known_error": "In our tests of r²SCAN on nine mostly stiff crystals without moments, the gap's dE/d ln V was on average 1.0 eV from the measured one and its dE/dP 7 meV per GPa, though a soft crystal's error per GPa can be many times that."}, "notes": ["The slopes leave out spin–orbit coupling, which can change them.", "The remaining notes are on the crystal's structure and ground state.", "Without spin–orbit coupling, the gap in r²SCAN of a halide of Tl or Pb is typically about 10% too narrow.", "With spin–orbit coupling a gap in r²SCAN is usually too narrow, so it needn't be nearer the real one than the gap without."], "caution": "Some of these results are doubtful; see the notes after them.", "structure": {"cell": {"a": 5.921}, "sites": [["Pb", "4a", 0, 0, 0], ["F", "8c", 0.25, 0.25, 0.25]], "relaxed_in": "r²SCAN", "starting_structure": "a measured one from the Crystallography Open Database"}, "values": {"gap_slope_with_pressure_meV_per_GPa": -4.8, "gap_slope_with_log_volume_eV": 0.37, "least_direct_gap_slope_with_log_volume_eV": 0.25, "hydrostatic_bulk_modulus_GPa": 77.3}, "measured": ["The measured bulk modulus is 63 GPa, at 296 K, from adiabatic elastic data (assessed by Varotsos, arXiv:1705.03747, 2017).", "Crystals usually soften as they warm, so a modulus that is measured at room temperature tends to lie below the true one at 0 K.", "Measured: bulk modulus 60.7 GPa (β).", "Measured: bulk modulus 60.17 GPa (fluorite, single crystal, 298 K, adiabatic, resonance)."], "ground_state": {"method": "r²SCAN", "program": "dft", "energy_above_hull_meV_per_atom": 0, "band_gap_eV": 4.93, "band_gap_with_spin_orbit_eV": 4.52, "magnetic_order": "none"}, "notes_on_the_results": {"notes": ["With 2% less and more volume (steps of 0.02 in ln V), and the shape and atoms relaxed, the pressure changes by +1.62 and −1.47 GPa, which is a bulk modulus of 77.3 GPa.", "The r²SCAN gap changes by −9 meV when squeezed and by +6 meV when stretched, so dE/d ln V is 0.37 eV and dE/dP is −4.8 meV per GPa.", "The least direct gap changes by −6 meV when squeezed and by +4 meV when stretched, so its dE/d ln V is 0.25 eV and its dE/dP is −3.2 meV per GPa.", "A slope of under 1 eV in the volume is within the method's error, so even its sign is unsure."]}, "run_times": {"this_property": ["r²SCAN relaxation in a fixed cell, 3 runs (3 atoms, 9×9×9 k-mesh, 1 step): 5 s each on 4 vCPUs (AMD EPYC), summing to 15 s.", "r²SCAN single point with band energies, 3 runs (3 atoms, 6×6×6 k-mesh, bands at 34 k-points): 4 to 5 s each on 4 vCPUs (AMD EPYC), summing to 14 s.", "Together these used 1.9 vCPU-minutes."]}}